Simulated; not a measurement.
{"formula": "TlBS2", "space_group": "R-3m", "property": "band gap", "method": {"name": "HSE06, without phonons or spin–orbit coupling, but for the values that name the coupling", "program": "dft", "known_error": "In our tests on 150 semiconductors to which it gave 1 to 4 eV, HSE06 missed the measured gap by 0.3 eV on average, and was up to about 1 eV too narrow in ionic ones."}, "notes": ["HSE06's band edges were sought on its k-mesh, at points where the ground state's bands lie at or near their edges, and where its own levels pointed to a narrower gap. So a place that symmetry doesn't fix is usually taken from those bands, and is only rough.", "The change that spin–orbit coupling makes to the gap is from HSE06 made self-consistent with it.", "In our tests on 16 gaps under 4 eV, HSE06 with the coupling was 0.2 eV narrower than measured on average, and it can be 1 eV narrower in an ionic crystal.", "Coordinates of k are in the reciprocal axes of the conventional cell."], "structure": {"cell": {"a": 10.01, "c": 17.75}, "sites": [["Tl", "18h", 0.1338, 0.8662, 0.0919], ["B", "18h", 0.1022, 0.8978, 0.2959], ["S", "18h", 0.1062, 0.8938, 0.7375], ["S", "18h", 0.1256, 0.8744, 0.4056]], "relaxed_in": "r²SCAN", "starting_structure": "a measured one from the Crystallography Open Database"}, "values": {"band_gap_eV": 2.48, "gap_type": "indirect", "valence_top_at": "near k = (0, 0.44, 0.38)", "conduction_bottom_at": "Γ", "least_direct_gap_eV": 2.64, "least_direct_gap_at": "near k = (0.14, 0.14, 0)", "band_gap_with_spin_orbit_eV": 2.4, "least_direct_gap_with_spin_orbit_eV": 2.51}, "ground_state": {"method": "r²SCAN", "program": "dft", "energy_above_hull_meV_per_atom": 0, "band_gap_eV": 2.09, "band_gap_with_spin_orbit_eV": 2.0, "magnetic_order": "none"}, "run_times": {"this_property": ["HSE06 single point with band energies, 2 runs (24 atoms): 20 s (9 k-points, bands at 2 k-points) and 40 s (3×3×3 k-mesh, bands at 5 k-points) on 16 vCPUs (AMD EPYC).", "HSE06+SOC single point with band energies (24 atoms, 9 k-points, bands at 2 k-points): 1.9 min on 32 vCPUs (AMD EPYC).", "Together these used 78 vCPU-minutes."]}}